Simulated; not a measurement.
{"formula": "Ba4Ag3Al", "space_group": "Pmm2", "property": "optical response and colour of a metal", "method": {"name": "r²SCAN", "program": "dft", "known_error": "In our tests on 21 metals, its reflectance near 633 nm missed the measured one by 4 percentage points in the median, but by 19 to 28 in copper, TiN and AuAl₂, and in an earlier test by 38 in VN."}, "notes": ["The spectrum is that of independent particles, without local fields or spin–orbit coupling. The free electrons' damping isn't calculated, but taken as 0.1 eV. The transitions between bands are smeared by 0.1 eV, and their lifetimes, which would smooth peaks and dips, are left out.", "A reflectance is a flat surface's at normal incidence, and the colour is that of its mirror reflection in daylight. They and ε are means over polarisations. The film is free-standing and has that mean ε, and the sunlight is AM1.5G. The sphere is far smaller than the wavelength, and a value for a range is a mean over photon energy. The dip is the lowest clear local minimum from 390 to 750 nm, and its place is only rough.", "r²SCAN puts the filled d bands of Ag too high, so any transitions from them begin too low, in a true metal by some tenths of an eV.", "The lowest plasmon is taken as the first energy at which ε₁ rises through zero with an ε₂ under 2, or under 5 if that zero is sharp. The strongest peak of energy loss can lie far higher."], "values": {"unscreened_plasma_energy_of_free_electrons_eV": 2.57, "least_unscreened_plasma_energy_over_polarisations_eV": 1.36, "polarisation_of_plasmon_and_onset": "along a", "lowest_plasmon_eV": 7.98, "interband_onset_eV": null, "reflectance_percent": {"450 nm": 38, "550 nm": 49, "633 nm": 58, "650 nm": 60}, "permittivity_at_633_nm": {"ε1": -5.8, "ε2": 8.4}, "dip_in_reflectance": {"wavelength_nm": 440, "reflectance_percent": 38}, "interband_ε2": {"0.5 eV": 55, "0.75 eV": 34, "1 eV": 25, "1.25 eV": 21, "1.5 eV": 16, "2 eV": 7.9, "3 eV": 6.2, "5 eV": 3.7}, "plasmonic_quality_−ε1/ε2_at_633_nm": 0.69, "colour_CIELAB": {"L*": 76, "a*": 2, "b*": 11, "C*": 12}, "sunlight_absorbed_by_an_opaque_piece_percent": 43, "daylight_through_a_10_nm_film_percent": 49, "width_of_hyperbolic_range_eV": 0.0, "absorption_of_a_small_sphere_in_water_um2_per_um3": {"400 to 700 nm": 36, "700 to 1350 nm": 7.9}, "mean_interband_ε2_from_800_to_2500_nm": 28}, "structure": {"cell": {"a": 4.807, "b": 4.952, "c": 12.399}, "sites": [["Ba", "1a", 0, 0, 0], ["Ba", "1b", 0, 0.5, 0.286], ["Ba", "1c", 0.5, 0, 0.5053], ["Ba", "1d", 0.5, 0.5, 0.782], ["Ag", "1a", 0, 0, 0.7039], ["Ag", "1b", 0, 0.5, 0.579], ["Ag", "1c", 0.5, 0, 0.1912], ["Al", "1d", 0.5, 0.5, 0.0869]], "relaxed_in": "r²SCAN", "starting_structure": "a calculated one from the Alexandria database"}, "ground_state": {"method": "r²SCAN", "program": "dft", "energy_above_hull_meV_per_atom": 43, "magnetic_order": "none"}, "notes_on_the_results": {"notes": ["The free electrons' plasma energy is 2.57 eV (3.0 along a, 3.0 along b and 1.4 along c). The plasmon is given for light polarised along a, where the crystal conducts best. That polarisation's ε₁ first rises through zero at 2.70 eV, but with an ε₂ of 4.3 that is too damped to count as a plasmon. With such a loss a zero counts only if its width is under a fifth of its energy, and this one's width is 1.31 eV. The lowest zero that is sharp, or has little loss, is the plasmon at 7.98 eV. By axis, the lowest plasmons are: 7.98 eV (a zero at 2.70 eV is too damped) along a, 7.72 eV along b and 7.66 eV (a zero at 4.63 eV is too damped) along c.", "For light polarised along a, the ε₂ of the transitions between bands is already over 1 at 0.3 eV, the lowest energy that is looked at, so no onset is given. A clear window, in which it stays under 1 just above the plasmon, is looked for only where the plasmon lies under 5 eV.", "At 633 nm, depending on the polarisation, it reflects 56% along a, 58% along b and 60% along c, a contrast of 3 points by the unrounded values.", "Between 0.5 and 5 eV, a small sphere of it in water absorbs with its most prominent peak at 3.80 eV, where its cross-section for each volume is 90 μm² per μm³ and ε is −2.5 + 2.7i for the polarisation that absorbs most. The sphere's plasmon needs ε₁ near −3.5 and a small ε₂.", "From 0.3 eV, the lowest energy that is looked at, to 1.20 eV, ε₁ is negative for one polarisation and positive for another, and that is the widest of several such stretches. But to count as hyperbolic it has to be larger in size than ε₂ in both, and no such range is 0.05 eV wide. Within that stretch it comes nearest at 0.30 eV, where ε is −50 + 111i along a, −65 + 132i along b and 30 + 95i along c."]}, "run_times": {"this_property": ["r²SCAN single point with independent-particle optics (8 atoms, 210 k-points, 105-point k-mesh for the optics, 150 bands, k·p interpolation between the k-points): 2.1 min on 4 vCPUs (AMD EPYC)."]}}